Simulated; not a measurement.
{"formula": "Cu10ZnFe4Sn5S20", "space_group": "I-42m", "property": "magnetic ground state among collinear orders", "method": {"name": "r²SCAN", "program": "dft", "known_error": "On insulators without a U in our tests, it told rightly whether a magnet has a net moment or is an antiferromagnet in 124 of 135, missed measured ordered moments by 0.4 μB on average, and gave an order to 9 of 22 that really have none. Its competing phases and elements may have used any of our builds. Put on one zero, their energies agreed within 0.13 meV per atom in nine of ten, but about one magnetic run in fifty ended in another state."}, "notes": ["The moments are spins alone, and a site's is that within a sphere whose radius is about 0.4 of its atom's shortest bond.", "A label such as Fe1 counts that element's sites, in the structure's order.", "The values with spin–orbit coupling rest on a further run, with no atom moved and the spins started along c. All the others leave it out."], "caution": "Some of these results are doubtful; see the notes after them.", "values": {"magnetic_order": "antiferromagnetic", "kind_of_order_is_decided_in_this_method": true, "net_moment_μB_per_formula_unit": 0.0, "site_moments_μB": {"Fe1": [3.23, -3.23], "Fe2": [3.22, -3.22], "S1": [0.04, -0.04], "S2": [0.05, -0.05], "S3": [0.05, -0.05], "S4": [0.04, -0.04]}, "with_spin_orbit": {"sizes_of_spin_moments_μB": {"Fe": 3.22}}, "without_it_on_the_same_k_points": {"sizes_of_spin_moments_μB": {"Fe": 3.22}}, "list_of_orders": [{"order": "the ground state's order (spins opposed in all of the Fe1–Fe1 pairs at 5.44 Å, half at 6.57 Å and all of the Fe2–Fe2 pairs at 10.70 Å)", "energy_meV_per_magnetic_atom": -17.3}, {"order": "spins opposed in all of the Fe1–Fe1 pairs at 5.44 Å, half at 6.57 Å and none of the Fe2–Fe2 pairs at 10.70 Å", "energy_meV_per_magnetic_atom": -16.8}, {"order": "spins opposed in half of the Fe1–Fe1 pairs at 5.44 Å, half at 6.57 Å and all of the Fe2–Fe2 pairs at 10.70 Å", "energy_meV_per_magnetic_atom": -14.5}, {"order": "parallel spins", "energy_meV_per_magnetic_atom": 0}]}, "structure": {"cell": {"a": 5.439, "c": 53.36}, "sites": [["Cu", "4d", 0, 0.5, 0.25], ["Cu", "8h", 0, 0.5, 0.0505], ["Cu", "8h", 0, 0.5, 0.1502], ["Zn", "2a", 0, 0, 0], ["Fe", "4e", 0, 0, 0.2001], ["Fe", "4e", 0, 0, 0.3997], ["Sn", "2b", 0, 0, 0.5], ["Sn", "4e", 0, 0, 0.1004], ["Sn", "4e", 0, 0, 0.2999], ["S", "8i", 0.2389, 0.2389, 0.1737], ["S", "8i", 0.239, 0.239, 0.7735], ["S", "8i", 0.2387, 0.2387, 0.3733], ["S", "8i", 0.2396, 0.2396, 0.5739], ["S", "8i", 0.2424, 0.2424, 0.9732]], "relaxed_in": "r²SCAN", "starting_structure": "a calculated one from the Materials Project"}, "ground_state": {"method": "r²SCAN", "program": "dft", "energy_above_hull_meV_per_atom": 17}, "notes_on_the_results": {"notes": ["By their coarse meshes of k-points, the list's energies can be several meV off.", "Spins are opposed in all of the Fe1–Fe1 pairs at 5.44 Å and in all of the Fe2–Fe2 pairs at 5.44 Å.", "This is the lowest state found from 17 collinear starts. The list's distances and energies, per Fe, are from rougher runs with fewer k-points, on the structure relaxed from parallel spins. With the full k-points, and relaxed only where that promised a gain, this state lies 17.3 meV per Fe below parallel spins. Relaxing this order promised next to no gain, so its structure is the one to which the parallel start relaxed. The list leaves out further states, from −14.1 up.", "Without a U, the gap in r²SCAN of a compound with moments on an open d shell can be several times too narrow."]}}